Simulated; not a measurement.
{"formula": "C9H15N3O", "space_group": "P-1", "property": "Bader charges", "method": {"name": "r²SCAN+rVV10, with Bader's analysis of the density", "program": "our DFT code", "known_error": "In our tests on over 100 crystals, our DFT code's and VASP's mean charges of an element differed by 0.01 e in the median, and by about 0.3 e at most, in perchlorates, where our DFT code's match a calculation with all the electrons."}, "notes": ["Sites are numbered by element in the order of the structure's list, and are given only where an element's atoms differ by 0.05 e or more.", "A Bader charge is not an oxidation state: in a salt it's usually smaller, and in an alloy it also counts how the atoms share the space.", "Our own script averages the atoms' charges, and gives any maximum of the density on a bond between two like atoms of a non-metal or metalloid to those atoms.", "The remaining notes are on the crystal's structure and ground state.", "In a crystal of molecules, the gap in r²SCAN+rVV10 was typically 35 to 45% narrower than by G₀W₀ in our tests."], "structure": {"cell": {"a": 7.549, "b": 7.843, "c": 7.918, "alpha": 95.44, "beta": 99.05, "gamma": 103.02}, "sites": [["C", "2i", 0.008, 0.2557, 0.1144], ["C", "2i", 0.0993, 0.7217, 0.4287], ["C", "2i", 0.1068, 0.4984, 0.7992], ["C", "2i", 0.2162, 0.2482, 0.6775], ["C", "2i", 0.2231, 0.8687, 0.3578], ["C", "2i", 0.2909, 0.5664, 0.9186], ["C", "2i", 0.3199, 0.8724, 0.858], ["C", "2i", 0.3542, 0.3266, 0.568], ["C", "2i", 0.3918, 0.7315, 0.8608], ["H", "2i", 0.0682, 0.771, 0.5516], ["H", "2i", 0.1359, 1.0004, 0.9493], ["H", "2i", 0.1411, 0.114, 0.6204], ["H", "2i", 0.1663, 0.6146, 0.4506], ["H", "2i", 0.1521, 0.9702, 0.3207], ["H", "2i", 0.2685, 0.8166, 0.2437], ["H", "2i", 0.2604, 0.5921, 0.0481], ["H", "2i", 0.2838, 0.2381, 0.8069], ["H", "2i", 0.2837, 0.3359, 0.4388], ["H", "2i", 0.345, 0.9321, 0.4559], ["H", "2i", 0.3714, 0.4684, 0.9243], ["H", "2i", 0.3982, 0.9969, 0.8296], ["H", "2i", 0.4326, 0.4588, 0.6273], ["H", "2i", 0.4525, 0.2455, 0.5551], ["H", "2i", 0.5258, 0.7384, 0.825], ["O", "2i", 0.1423, 0.2151, 0.061], ["N", "2i", 0.0263, 0.4195, 0.1985], ["N", "2i", 0.0772, 0.3497, 0.6893], ["N", "2i", 0.1493, 0.879, 0.898]], "relaxed_in": "r²SCAN+rVV10", "starting_structure": "a measured one from the Crystallography Open Database"}, "values": {"mean_charges_e": {"C": 0.47, "H": 0.07, "O": -1.26, "N": -1.33}, "charges_of_unlike_sites_e": {"C1": 1.91, "C2": 0.36, "C3": 1.25, "C4": 0.37, "C5": -0.02, "C6": 0.02, "C7": 0.36, "C8": -0.03, "C9": -0.03, "H1": 0.03, "H2": 0.51, "H3": 0.02, "H4": 0.07, "H5": 0.02, "H6": 0.02, "H7": 0.07, "H8": 0.05, "H9": 0.04, "H10": 0.0, "H11": 0.04, "H12": 0.06, "H13": 0.02, "H14": 0.01, "H15": 0.09, "N1": -1.37, "N2": -1.27, "N3": -1.35}, "mean_basin_volumes_Å3": {"C": 8.3, "H": 6.1, "O": 17.0, "N": 12.9}}, "ground_state": {"method": "r²SCAN+rVV10", "program": "our DFT code", "energy_above_hull_meV_per_atom": 143, "magnetic_order": "none"}, "notes_on_the_results": {"notes": ["The remaining notes are on the crystal's structure and ground state.", "Its volume ends 8% smaller than in the measured structure from which it began. The calculation leaves out thermal and zero-point expansion."]}, "run_times": {"this_property": ["Our DFT code, r²SCAN+rVV10 single point with Bader charges (56 atoms, 96 k-points): 32 s on 16 vCPUs (AMD EPYC)."]}}